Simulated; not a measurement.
{"material": "amorphous Al₇₇Si₁₇Ca₆ oxide", "family": "silicate glasses and oxynitrides", "design": {"base": "Al", "second": "Si", "second_percent": 17, "third": "Ca", "third_percent": 6, "fourth": null, "fourth_percent": 0, "nitrogen": 0}, "nominal_atomic_percent": {"Al": 30.14, "Ca": 2.35, "O": 60.86, "Si": 6.65}, "method": "One cell of this glass, which learned potentials quenched from the melt and DFT then relaxed. One cell's values scatter about the glass's. Springs kept the hot anions from pairing. So fast a quench leaves more disorder than a real glass has, and the composition may really crystallise or unmix. VASP then calculated the cells in r²SCAN+rVV10 at one k-point, without spin. A cell counts as relaxed if no force is over 0.15 eV/Å. A learned potential proposes how the ions follow a strain or a field, and directions in which it slides are pinned. That can leave one cell's modulus a fifth too high. The moduli are Voigt's averages, an upper bound. Neighbours are counted within 1.32 times the cation's usual distance to its three nearest anions, and their means are over the cations. The mean bond length averages each kind of bond's median. The formation energy is from the elements' crystals and molecules, whose runs had their own cutoff and k-meshes, with no correction. The electrons' responses are plain r²SCAN's. The spectrum is of independent electrons on a finer mesh, with the empty bands raised by HSE06's shift. Tauc's line is fitted where α is 30,000 to 200,000 per cm, and no gap is given where it ends well below the cells' lowest transitions. The index is at 633 nm, from ε∞ in a finite field, with that spectrum's dispersion.", "check_against_measurements": {"summary": "Against measurements on dense films and bulk glasses of oxides and oxynitrides, this method's mean error, and its root-mean-square error in a change, were: density 1% low and 5% (45 cases); Young's modulus 18% low and 21% (29 cases); index 1% high and 3% (34 cases); dielectric constant κ 3% low and 37% (76 cases); Tauc gap 13% low and 23% (31 cases, and 1 with no value). Over amorphous materials of all sorts, they were 1% high and 2% for 50 bond lengths, and 1% high and 13% for 53 coordination numbers. No formation energy or thermal conductivity was compared.", "properties": {"density": {"bar": "met", "least_change_taken_as_resolved": "12%"}, "Young's modulus": {"bar": "missed, with an error in a change of 21% (23% among films), against a bar of 11% and 64% for predicting no change", "least_change_taken_as_resolved": "26%"}, "refractive index": {"bar": "missed, with an error in a change of 4.1% among films, against a bar of 3.5% and 19% for predicting no change", "least_change_taken_as_resolved": "7%"}, "dielectric constant κ": {"bar": "missed, with an error in a change of 37% (45% among films), against a bar of 15% and 90% for predicting no change", "least_change_taken_as_resolved": "57%"}, "Tauc gap": {"bar": "missed, with an error in a change of 23%, against a bar of 9% and 39% for predicting no change", "least_change_taken_as_resolved": "26%"}, "mean bond length": {"bar": "missed, with an error in a change of 2.7% among films, against a bar of 2% and 22% for predicting no change", "least_change_taken_as_resolved": "4%"}, "mean coordination number": {"bar": "missed, with an error in a change of 13% (15% among films), against a bar of 10% and 69% for predicting no change", "least_change_taken_as_resolved": "17%"}}}, "atoms_in_the_cell": {"Al": 30, "Ca": 2, "O": 61, "Si": 7}, "density_g_per_cm3": 3.06, "youngs_modulus_gpa": 140.599, "mean_coordination": 4.513, "mean_bond_length_angstrom": 1.811, "formation_energy_ev_per_atom": -3.181, "static_dielectric_constant": 8.395, "refractive_index": 1.654, "tauc_gap_ev": 5.905, "bulk_modulus_gpa": 110.339, "shear_modulus_gpa": 54.596, "electronic_dielectric_constant": 2.698, "hse06_gap_between_levels_at_gamma_ev": 5.323, "failures": [], "structure_from_the_learned_potential": {"cubic_cell_side_angstrom": 10.4, "positions_angstrom": {"Al": [[0.993, 6.783, 5.929], [9.888, 3.72, 8.992], [1.7, 6.414, 3.5], [4.393, 4.449, 6.048], [9.775, 8.527, 3.174], [6.16, 1.463, 6.717], [1.899, 7.91, 1.331], [5.144, 3.76, 8.487], [2.514, 4.889, 8.197], [4.061, 7.647, 5.39], [9.446, 6.324, 1.09], [4.198, 9.576, 8.07], [8.185, 8.855, 0.51], [7.39, 5.696, 9.59], [0.585, 1.052, 7.586], [1.554, 4.997, 0.471], [8.193, 10.275, 8.175], [4.814, 10.106, 4.314], [6.32, 5.307, 1.56], [7.777, 0.404, 4.602], [3.287, 1.765, 6.407], [1.726, 9.907, 5.035], [8.969, 5.56, 4.077], [4.944, 9.143, 0.33], [8.413, 5.848, 7.015], [6.236, 7.953, 7.708], [9.13, 3.615, 1.717], [7.301, 2.348, 9.777], [4.086, 6.225, 0.587], [9.348, 8.782, 6.226]], "Ca": [[0.639, 7.61, 8.737], [10.237, 0.694, 0.733]], "O": [[7.748, 6.489, 5.156], [4.296, 2.915, 9.763], [2.441, 6.108, 1.945], [2.617, 6.703, 4.967], [0.629, 6.993, 0.418], [5.862, 6.362, 0.143], [5.07, 0.002, 2.609], [10.343, 4.786, 1.21], [0.316, 5.859, 4.526], [8.808, 4.41, 6.021], [2.857, 3.423, 6.791], [9.273, 9.338, 1.761], [6.968, 6.402, 7.923], [10.272, 2.393, 4.978], [6.174, 0.262, 5.342], [1.305, 0.981, 9.198], [1.659, 6.184, 7.388], [10.148, 2.233, 2.307], [3.882, 1.415, 4.705], [1.807, 0.77, 6.372], [4.481, 0.758, 7.298], [2.474, 9.169, 8.439], [7.897, 4.916, 0.902], [2.881, 5.743, 9.832], [7.965, 1.774, 5.821], [2.299, 3.494, 0.991], [5.148, 6.069, 5.495], [3.755, 7.978, 0.919], [9.023, 2.699, 10.244], [8.377, 7.214, 10.333], [0.736, 8.593, 5.679], [8.941, 5.142, 8.64], [1.551, 9.519, 0.556], [9.742, 10.246, 7.266], [1.993, 2.852, 3.644], [3.885, 0.048, 10.035], [6.704, 3.925, 9.234], [6.305, 6.129, 3.02], [5.56, 8.203, 4.412], [8.861, 9.354, 4.594], [5.58, 8.884, 9.072], [1.137, 8.077, 2.974], [7.122, 1.277, 8.286], [4.204, 2.329, 2.196], [7.573, 0.84, 2.966], [9.115, 6.882, 2.778], [6.586, 9.45, 1.028], [4.69, 4.63, 1.342], [4.285, 5.108, 7.778], [8.777, 9.977, 9.734], [9.655, 7.124, 6.844], [4.251, 3.953, 4.365], [7.627, 8.959, 7.149], [9.918, 2.544, 7.531], [5.511, 3.11, 6.804], [0.961, 0.382, 3.718], [1.117, 4.212, 9.167], [8.522, 4.114, 3.278], [3.344, 9.267, 4.853], [6.546, 1.647, 0.764], [4.665, 8.265, 6.935]], "Si": [[6.26, 6.714, 4.475], [0.646, 1.974, 3.615], [2.314, 10.192, 9.712], [6.432, 0.514, 1.901], [9.181, 2.858, 6.027], [3.607, 2.685, 3.663], [3.854, 3.252, 0.885]]}}, "structure_relaxed_by_dft": {"cubic_cell_side_angstrom": 10.382, "positions_angstrom": {"Al": [[0.987, 6.773, 5.927], [9.875, 3.707, 8.98], [1.705, 6.385, 3.497], [4.396, 4.45, 6.032], [9.759, 8.501, 3.171], [6.148, 1.47, 6.696], [1.899, 7.887, 1.325], [5.133, 3.756, 8.466], [2.514, 4.891, 8.18], [4.05, 7.638, 5.388], [9.43, 6.296, 1.091], [4.187, 9.57, 8.061], [8.171, 8.832, 0.508], [7.38, 5.685, 9.569], [0.579, 1.053, 7.577], [1.556, 4.988, 0.464], [8.171, 10.259, 8.158], [4.803, 10.087, 4.307], [6.321, 5.295, 1.56], [7.763, 0.401, 4.596], [3.275, 1.771, 6.394], [1.724, 9.891, 5.033], [8.951, 5.536, 4.08], [4.934, 9.133, 0.339], [8.396, 5.839, 7.003], [6.217, 7.941, 7.7], [9.112, 3.602, 1.713], [7.283, 2.34, 9.756], [4.083, 6.21, 0.603], [9.327, 8.765, 6.218]], "Ca": [[0.624, 7.606, 8.73], [10.205, 0.684, 0.739]], "O": [[7.739, 6.483, 5.147], [4.29, 2.892, 9.729], [2.456, 6.085, 1.943], [2.616, 6.689, 4.962], [0.642, 6.951, 0.416], [5.859, 6.353, 0.147], [5.049, 10.37, 2.596], [10.333, 4.763, 1.213], [0.315, 5.841, 4.523], [8.789, 4.411, 5.998], [2.849, 3.43, 6.773], [9.256, 9.312, 1.761], [6.953, 6.392, 7.909], [10.267, 2.395, 4.971], [6.158, 0.268, 5.33], [1.288, 0.992, 9.191], [1.661, 6.196, 7.388], [10.129, 2.229, 2.302], [3.87, 1.412, 4.696], [1.802, 0.769, 6.364], [4.472, 0.767, 7.284], [2.461, 9.167, 8.421], [7.898, 4.917, 0.898], [2.894, 5.722, 9.818], [7.951, 1.773, 5.806], [2.299, 3.481, 0.981], [5.143, 6.066, 5.487], [3.743, 7.963, 0.917], [9.002, 2.694, 10.229], [8.383, 7.199, 10.303], [0.728, 8.578, 5.662], [8.927, 5.126, 8.621], [1.526, 9.486, 0.548], [9.724, 10.223, 7.258], [1.992, 2.866, 3.629], [3.869, 0.053, 10.032], [6.69, 3.921, 9.225], [6.281, 6.135, 3.007], [5.55, 8.205, 4.405], [8.841, 9.332, 4.583], [5.57, 8.885, 9.062], [1.133, 8.044, 2.964], [7.109, 1.284, 8.263], [4.198, 2.308, 2.186], [7.557, 0.842, 2.963], [9.1, 6.858, 2.777], [6.577, 9.422, 1.033], [4.7, 4.603, 1.331], [4.282, 5.107, 7.761], [8.747, 9.969, 9.72], [9.637, 7.111, 6.833], [4.252, 3.953, 4.351], [7.606, 8.942, 7.131], [9.895, 2.543, 7.521], [5.515, 3.119, 6.783], [0.977, 0.383, 3.708], [1.12, 4.203, 9.147], [8.491, 4.1, 3.269], [3.337, 9.253, 4.851], [6.529, 1.634, 0.753], [4.645, 8.25, 6.935]], "Si": [[6.252, 6.716, 4.464], [0.653, 1.975, 3.606], [2.298, 10.184, 9.704], [6.418, 0.507, 1.898], [9.167, 2.857, 6.014], [3.606, 2.683, 3.651], [3.854, 3.233, 0.872]]}}, "run_times": ["melt and quench on the learned potential PET-MAD-S 1.6 (with VASP's single points, to correct its pressure), 6 runs (99 to 100 atoms): 7,233 to 8,158 s each on 4 vCPUs (AMD EPYC).", "r²SCAN+rVV10 relaxation in VASP, 6 runs (99 to 100 atoms): 176 to 675 s each on 16 vCPUs (AMD EPYC, Intel Xeon).", "r²SCAN response to a field in VASP, 4 runs (99 to 100 atoms): 868 to 955 s each on 16 vCPUs (AMD EPYC).", "r²SCAN+rVV10 force constants in VASP, 4 runs (99 to 100 atoms): 381 to 632 s each on 16 vCPUs (AMD EPYC, Intel Xeon).", "r²SCAN+rVV10 elastic constants in VASP, 6 runs (99 to 100 atoms): 723 to 1,073 s each on 16 vCPUs (AMD EPYC).", "HSE06 levels in VASP, 4 runs (99 to 100 atoms): 117 to 169 s each on 16 vCPUs (AMD EPYC, Intel Xeon).", "r²SCAN optical spectrum in VASP, 4 runs (99 to 100 atoms): 344 to 598 s each on 16 vCPUs (AMD EPYC, Intel Xeon)."]}